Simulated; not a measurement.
{"formula": "ScFe4Sn", "space_group": "F-43m", "property": "magnetic ground state among collinear orders", "method": {"name": "r²SCAN", "program": "dft", "known_error": "On metals of V to Ni other than oxides and halides in our tests, it told rightly whether a magnet has a net moment or is an antiferromagnet in 82 of 96, made strong magnets' net moments 14% too large on average, and gave moments to 13 of 22 that have no magnetic order. Its competing phases and elements may have used any of our builds. Put on one zero, their energies agreed within 0.13 meV per atom in nine of ten, but about one magnetic run in fifty ended in another state."}, "notes": ["The moments are spins alone, and a site's is that within a sphere whose radius is about 0.4 of its atom's shortest bond.", "The values with spin–orbit coupling rest on a further run, with no atom moved and the spins started along c. All the others leave it out.", "Moments that are too large can reverse the polarisation's sign, as they do in iron.", "r²SCAN puts the magnetic metals Cr, Fe and Co too low in energy beside many of their compounds, so one that has been made can seem unstable, most of all where that element is among its competing phases.", "In our tests r²SCAN made most magnetic metals' net moments too large, a few by over half. A weak moment can be several times too large, and even a large one may not be real."], "caution": "Some of these results are doubtful; see the notes after them.", "structure": {"cell": {"a": 7.101}, "sites": [["Sc", "4a", 0, 0, 0], ["Fe", "16e", 0.626, 0.626, 0.626], ["Sn", "4c", 0.25, 0.25, 0.25]], "relaxed_in": "r²SCAN", "starting_structure": "a calculated one from the Alexandria database"}, "values": {"magnetic_order": "ferromagnetic", "kind_of_order_is_decided_in_this_method": true, "net_moment_μB_per_formula_unit": 9.96, "magnetisation_T": 1.3, "site_moments_μB": {"Sc": -0.48, "Fe": 2.78, "Sn": -0.03}, "spin_polarisation_at_fermi_level_percent": -38, "with_spin_orbit": {"sizes_of_spin_moments_μB": {"Sc": 0.47, "Fe": 2.8}, "net_spin_moment_μB_per_formula_unit": 10.13}, "without_it_on_the_same_k_points": {"sizes_of_spin_moments_μB": {"Sc": 0.47, "Fe": 2.81}, "net_spin_moment_μB_per_formula_unit": 10.14}, "list_of_orders": [{"order": "parallel spins", "energy_meV_per_magnetic_atom": 0}, {"order": "spins opposed in none of the Fe–Fe pairs at 2.49 Å and half at 2.53 Å", "energy_meV_per_magnetic_atom": 48}, {"order": "spins opposed in none of the Fe–Fe pairs at 2.49 Å and 2/3 at 2.53 Å", "energy_meV_per_magnetic_atom": 77}, {"order": "spins opposed in half of the Fe–Fe pairs at 2.49 Å and none at 2.53 Å", "energy_meV_per_magnetic_atom": 99}]}, "ground_state": {"method": "r²SCAN", "program": "dft", "energy_above_hull_meV_per_atom": 120}, "notes_on_the_results": {"notes": ["By their coarse meshes of k-points, the list's energies can be several meV off.", "The polarisation is averaged over about 0.1 eV, and is negative since it favours the minority spin.", "The opposed moments on Sc are too small to count in the order's name, and over 0.5 μB they would make it ferrimagnetic.", "This is the lowest state found from nine collinear starts. The list's distances and energies, per Fe, are from rougher runs with fewer k-points, on the structure relaxed from parallel spins. With the two compared states relaxed and with the full k-points, the best other state lies 32 meV per Fe higher. The list leaves out further states, from +166 up."]}}